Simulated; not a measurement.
{"formula": "La2O2Te", "space_group": "P6_3/mmc", "property": "elastic stiffness", "method": {"name": "r²SCAN, from the stresses under strains of about 1% with the atoms relaxed, at 0 K", "program": "dft", "known_error": "In our tests of r²SCAN on semiconductors and insulators without moments, the bulk modulus was typically 6% from the measured one (167 crystals), and the shear modulus 4%, mostly too high (57)."}, "notes": ["The constants are the independent ones, in Voigt's notation, with x along a and y in the plane of a and b.", "The first three moduli are a polycrystal's, as Hill's means of Reuss's and Voigt's bounds, and they give the sound speeds and the Debye temperature. The hydrostatic bulk modulus is a single crystal's, in the limit of zero pressure. The minimum conductivity is Cahill's estimate of what vibrations alone would carry in the same solid fully disordered, at high temperature, and isn't the crystal's.", "An elastically stable crystal can still have unstable vibrations.", "The values leave out spin–orbit coupling.", "The remaining notes are on the crystal's structure and ground state.", "The gap in r²SCAN is typically 20 to 30% too narrow, by our tests.", "With spin–orbit coupling a gap in r²SCAN is usually too narrow, so it needn't be nearer the real one than the gap without."], "values": {"bulk_modulus_GPa": 86.3, "shear_modulus_GPa": 45.3, "young_modulus_GPa": 116, "poisson_ratio": 0.28, "elastically_stable": true, "elastic_constants_GPa": {"C11": 132, "C12": 58.5, "C13": 58.3, "C33": 167, "C44": 54.1}, "density_g_per_cm3": 6.39, "hydrostatic_bulk_modulus_GPa": 85.8, "bulk_modulus_bounds_GPa": [85.8, 86.8], "shear_modulus_bounds_GPa": [44.5, 46.0], "universal_anisotropy_index": 0.18, "bulk_over_shear_modulus": 1.91, "young_moduli_along_x_y_z_GPa": [98.3, 98.3, 132], "linear_compressibilities_along_x_y_z_per_TPa": [4.36, 4.36, 2.94], "longitudinal_sound_speed_km_per_s": 4.79, "transverse_sound_speed_km_per_s": 2.66, "mean_sound_speed_km_per_s": 2.96, "debye_temperature_K": 311, "minimum_lattice_thermal_conductivity_W_per_m_K": 0.7}, "structure": {"cell": {"a": 4.151, "c": 15.225}, "sites": [["La", "4f", "1/3", "2/3", 0.0985], ["O", "4f", "1/3", "2/3", 0.5585], ["Te", "2b", 0, 0, 0.25]], "relaxed_in": "r²SCAN", "starting_structure": "a guess, made by putting other elements into another crystal's structure, and relaxing or resizing it with learned potentials"}, "ground_state": {"method": "r²SCAN", "program": "dft", "energy_above_hull_meV_per_atom": 115, "magnetic_order": "none"}, "notes_on_the_results": {"notes": ["The remaining notes are on the crystal's structure and ground state.", "The crystal lies 115 meV per atom above another structure of this formula, a measured one (COD 1522145) in space group I4/mmm."]}, "run_times": {"this_property": ["r²SCAN relaxation in a fixed cell for the elastic constants, 2 runs (10 atoms, 98 k-points): 23 s (3 steps) and 26 s (4 steps) on 4 vCPUs (Intel Xeon).", "r²SCAN relaxation in a fixed cell for the elastic constants, 2 runs (10 atoms, 98 k-points, 4 steps): 10 to 11 s each on 16 vCPUs.", "Together these used 8.9 vCPU-minutes."]}}